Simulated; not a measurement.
{"step": "BBB* → B2* + B*", "face": "IrSi(011)", "about": "Part of a survey of atoms and small clusters of C, B, Si and P, some with N or O, which a precursor or co-reactant might leave in the thermal atomic layer deposition of IrSi on itself. The slab was cut from the crystal at rev-vdW-DF2's lattice (a = 5.556, b = 3.295, c = 6.265 Å), and is 7.4 Å thick, with its lowest 50% of atoms held and Si outermost. In rev-vdW-DF2 it had the lowest surface energy, by only 1 to 3%, of 38 endings of 9 low-index faces that aren't polar, each in its smallest cell, at chemical potentials midway between those of the film's equilibria with its two neighbouring solids. In rev-vdW-DF2's tests of this slab with Cl, CO and an adatom, a finer k-mesh than the energies' moved an energy of adsorption by up to 0.03 eV (1.6%), and more held layers by 0.07 eV (4.1%), where the percentages are of those energies' mean size.", "method": "Plane-wave PAW DFT in our DFT code. rev-vdW-DF2 made the structures and vibrations, from starts that learned potentials proposed, and r²SCAN+rVV10, optB88-vdW and RPBE are single points on those structures. optB88-vdW is close kin to rev-vdW-DF2, so their agreement shows little, and RPBE has no dispersion, so it binds large fragments too weakly. A star marks what is adsorbed. Each fragment is alone in its cell on a clean face, where a film that grows is crowded and rough. Energies are electronic, with no zero-point energy unless they say so. The slab is Ir48Si48, with its lowest 48 atoms held, in a cell of 1.57 nm² by 22.5 Å, with a dipole correction. Its k-mesh is 2×2 shifted for structures and 2×2 shifted for energies, which are extrapolated from a Gaussian smearing of 0.2 eV. Each energy had a search for lower electronic states. rev-vdW-DF2's also tested for a magnet, and the other methods have spin only where it found one. Wavenumbers are with the slab held still, so by the reduced mass the stretch of a bond to one of its atoms is too low, by up to about half where that atom is much the lighter. Reactants and products are each at their lowest found, and apart, from runs that aren't among those timed here. Atoms count as bonded within 1.22 times the sum of their covalent radii plus 0.1 Å, and hollows of different stacking aren't told apart.", "search": "The learned potential PET-MAD began 18 scans and 40 guesses with the bonds half made, and refined the lowest, which it also tried at 24 other places. Another learned potential climbed from 32 copies of the lowest tops. DFT tried 2 of the lowest paths, and a lower one may exist. Moves between sites and conformers are taken to be faster than the step. One calculator jumped between all these structures, which is the likely cause of any warning on its trajectory's energy.", "known_errors": ["Against 15 barriers of small molecules on Ru, Rh, Ir and NiAl, derived from measurements (three are those of functionals that match molecular beams, one of them RPBE), the mean absolute error was 0.41 eV (46% of the mean size) in rev-vdW-DF2, 0.50 (55%) in r²SCAN+rVV10, 0.35 (39%) in optB88-vdW and 0.16 (18%) in RPBE. On average rev-vdW-DF2 put the 7 from the gas 0.56 eV (77%) too low, the 5 splittings on the surface 0.29 eV (31%) too low and the 3 recombinations 0.28 eV (22%) too high. In rev-vdW-DF2, 29 differences between them of over 0.2 eV (0.87 on average) were 58% off, and 86% had the right sign. So rev-vdW-DF2 missed our pass mark (0.2 eV and 25%, with differences under 50% off and 85% right in sign). RPBE met it. Trends between faces are barely tested. No measured case had a halogen, a precursor or a large ligand, or was on Mo or a silicide.", "No measured case had B, Si, P, a bare cluster or a C–C scission, and the error in an energy of formation grows with each atom.", "A random 162 steps were searched again on PET-MAD alone, about three times as hard and from another seed. In rev-vdW-DF2 its top was over 0.1 eV lower (about 14% of a typical barrier) in 24, and that much higher in 11. Only 10 of the lower ones were converged saddles that lead to the products, and those were at most 0.5 eV lower.", "As a test of the program alone, VASP made r²SCAN+rVV10 single points on the same structures for 1099 steps of smaller fragments without spin. Its barriers differed from our DFT code's by a mean 0.004 eV (0.6% of their mean size), and by at most 0.03."], "outcome": "The top is a saddle that was converged on DFT's forces, with a negative curvature along its mode. DFT relaxations from its two sides gave the structures before and after it. Those could stop at 0.05 eV/Å, so either may be a shelf and no true minimum.", "top_above_the_reactants_eV": {"rev-vdW-DF2": 0.68, "r²SCAN+rVV10": 0.63, "optB88-vdW": 0.73, "RPBE": 0.66, "range": "0.10 eV, 15% of their mean size (0.10 eV without RPBE)"}, "reaction_energy_eV": {"rev-vdW-DF2": 0.3, "r²SCAN+rVV10": 0.38, "optB88-vdW": 0.3, "RPBE": 0.21, "range": "0.17 eV, 57% of their mean size (0.08 eV without RPBE)", "signs": "agree"}, "rates": {"about": "By transition-state theory, at kT/h over the highest in free energy of the top and the two sides, with no tunnelling, diffusion or count of equivalent paths. Where two fragments meet, a constant is per site, and is to be multiplied by both coverages. The adsorbate's atoms vibrate harmonically on a rigid slab, with imaginary modes and those under 50 cm⁻¹ raised to that, which understates the entropy of what is loosely bound.", "°C": [200, 300, 400], "forward": {"rev-vdW-DF2_zero_point_change_to_the_top_eV": -0.03, "rev-vdW-DF2_prefactor_over_the_top_at_300_°C_per_s": "4.9e+12", "log10_rate_constant_per_s": {"rev-vdW-DF2": [5.7, 6.9, 7.8], "r²SCAN+rVV10": [6.2, 7.4, 8.2], "optB88-vdW": [5.2, 6.5, 7.4], "RPBE": [5.9, 7.1, 8.0], "range": [1.0, 0.9, 0.8], "range_without_RPBE": [1.0, 0.9, 0.8]}}, "backward": {"rev-vdW-DF2_zero_point_change_to_the_top_eV": -0.02, "rev-vdW-DF2_prefactor_over_the_top_at_300_°C_per_s": "7.5e+12", "log10_rate_constant_per_s": {"rev-vdW-DF2": [9.0, 9.7, 10.2], "r²SCAN+rVV10": [10.4, 10.9, 11.2], "optB88-vdW": [8.4, 9.2, 9.8], "RPBE": [8.3, 9.1, 9.7], "range": [2.1, 1.8, 1.5], "range_without_RPBE": [2.0, 1.7, 1.4]}}}, "in_rev-vdW-DF2": {"apart": {"BBB*": "B to 1 Ir and 1 Si; B to 2 Ir; B to 3 Ir and 2 Si", "B*": "B to 3 Ir and 1 Si", "B2*": "B to 2 Ir and 2 Si (×2)"}, "along_the_path": {"before": {"eV_against_the_top_on_the_structures_mesh": -0.58, "parting_B2–B3_Å": 1.63, "bonded": "B to 3 Ir and 2 Si; B to 2 Ir and 1 Si; B to 1 Ir and 2 Si"}, "top": {"eV_against_the_top_on_the_structures_mesh": 0.0, "parting_B2–B3_Å": 2.42, "bonded": "B to 2 Ir and 2 Si (×3)"}, "after": {"eV_against_the_top_on_the_structures_mesh": 0.0, "parting_B2–B3_Å": 2.58, "bonded": "B to 2 Ir and 2 Si (×3)"}}, "at_the_top": {"bonds_to_the_slab_Å": {"B1–Ir(s)": [2.07, 2.11], "B1–Si(s)": [2.35, 2.38], "B2–Ir(s)": [2.03, 2.15], "B2–Si(s)": [2.36, 2.43], "B3–Si(s)": [1.98, 1.99], "B3–Ir(s)": [2.18, 2.18]}, "own_bonds_Å": {"B1–B2": 1.65}, "bader_charge_e": -0.65, "bader_charges_e": {"B1": 0.09, "B2": 0.04, "B3": -0.77}, "work_function_eV": {"clean": 4.95, "with_it": 4.95}, "d_band_centre_of_the_bonded_atoms_when_clean_eV": -2.12, "largest_move_of_a_slab_atom_Å": 0.53, "wavenumbers_cm-1": "248 325 353 379 454 499 593 658 952", "structure_Å": "B1 0.00 0.00 0.58; B2 1.05 1.27 0.57; B3 3.41 0.80 0.90; Si(s) 0.42 0.56 -1.66; Ir(s) -1.80 0.23 -0.49; Ir(s) 0.15 -1.73 -0.55; Si(s) 2.25 -0.76 0.45; Ir(s) 2.46 1.78 -0.80; Ir(s) -0.14 2.75 -0.44; Ir(s) 4.44 -0.24 -0.71; Si(s) 4.79 2.09 0.28"}}, "doubts": ["Some of these results are doubtful; see the notes after them."], "notes_on_the_results": {"doubts": ["On a rigid slab the saddle has no imaginary mode, so its lowest one is left out of the rates."]}, "run_times": ["a search for a fragment's poses with the learned potential PET-MAD (99 atoms): 349 s on 16 vCPUs (Intel Xeon).", "a search for a step's saddles with the learned potential PET-MAD (99 atoms): 860 s on 16 vCPUs (AMD EPYC).", "rev-vdW-DF2 search for a saddle and its ends in our DFT code, with the learned potential PET-MAD choosing the steps (99 atoms): 2,201 s on 16 vCPUs (Intel Xeon).", "rev-vdW-DF2 relaxation of a slab in our DFT code (96 atoms): 55 s on 16 vCPUs (AMD EPYC).", "rev-vdW-DF2 single point on a slab in our DFT code, with a search for lower electronic states, 3 runs (96 to 99 atoms): 24 to 822 s each on 16 vCPUs (AMD EPYC, Intel Xeon).", "r²SCAN+rVV10 single point on a slab in our DFT code, with a search for lower electronic states, 2 runs (96 to 99 atoms): 126 to 143 s each on 16 vCPUs (AMD EPYC).", "optB88-vdW single point on a slab in our DFT code, with a search for lower electronic states, 2 runs (96 to 99 atoms): 24 to 30 s each on 16 vCPUs (AMD EPYC).", "RPBE single point on a slab in our DFT code, with a search for lower electronic states, 2 runs (96 to 99 atoms): 22 to 27 s each on 16 vCPUs (AMD EPYC).", "searches for saddles and their ends with a learned potential, and not DFT (99 atoms): 7 s on one shared H100.", "rev-vdW-DF2 force constants of an adsorbate by finite differences in our DFT code (99 atoms): 440 s on 16 vCPUs (Intel Xeon)."]}